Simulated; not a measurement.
{"formula": "SrRh2As2", "space_group": "I4/mmm", "property": "Bader charges", "method": {"name": "r²SCAN, with Bader's analysis of the density", "program": "our DFT code", "known_error": "In our tests on over 100 crystals, our DFT code's and VASP's mean charges of an element differed by 0.01 e in the median, and by about 0.3 e at most, in perchlorates, where our DFT code's match a calculation with all the electrons."}, "notes": ["A Bader charge is not an oxidation state: in a salt it's usually smaller, and in an alloy it also counts how the atoms share the space.", "Our own script averages the atoms' charges, and gives any maximum of the density on a bond between two like atoms of a non-metal or metalloid to those atoms.", "Electrons between the atoms, as in an electride, count as an atom's unless the density has a maximum there.", "The remaining notes are on the crystal's structure and ground state.", "A real form can lie above another if it is made at high pressure or temperature. DFT can also misrank two forms, as r²SCAN puts rutile above anatase, and hcp Co above bcc."], "values": {"mean_charges_e": {"Sr": 1.43, "Rh": -0.29, "As": -0.42}, "mean_basin_volumes_Å3": {"Sr": 19.1, "Rh": 18.3, "As": 21.9}}, "structure": {"cell": {"a": 4.057, "c": 12.102}, "sites": [["Sr", "2a", 0, 0, 0], ["Rh", "4d", 0, 0.5, 0.25], ["As", "4e", 0, 0, 0.3631]], "relaxed_in": "r²SCAN", "starting_structure": "a calculated one from the Materials Project"}, "ground_state": {"method": "r²SCAN", "program": "our DFT code", "energy_above_hull_meV_per_atom": 8, "magnetic_order": "none"}, "notes_on_the_results": {"notes": ["The remaining notes are on the crystal's structure and ground state.", "The crystal lies 8 meV per atom above another structure of this formula, one from our own calculations in space group P2_1/c."]}, "run_times": {"this_property": ["Our DFT code, r²SCAN single point with Bader charges (5 atoms, 864 k-points): 8 s on 4 vCPUs (AMD EPYC)."]}}